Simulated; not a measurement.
{"title": "H₂O breaking the Ge–Ge dimer bond of (*Ge)₂(*GeH)Ge(OCH₃), on Ge(100)-(2×1), with one H on each dimer atom", "sort": "cleavage of a dimer bond", "process": "chemical etching, by neutral molecules or atoms in a vacuum, with no ions, light or solvent", "equation": "(*Ge)₂(*GeH)Ge(OCH₃) + H₂O(g) → (*Ge)₂Ge(OCH₃)(OH) + *GeH₂", "notation": "A star marks an atom that is bound to the rest of the solid, a dot a dangling bond, and (g) one molecule or atom in the gas.", "surface": "Ge(100)-(2×1), with one H on each dimer atom. On the reacting Ge atom, OCH₃ took the place of H.", "molecules": ["H₂O, water"], "series": [{"series": "A molecule breaks one of a surface atom's bonds (the proton's relay: none; the surface: Ge(100)-(2×1), with one H on each dimer atom; the site: 1; the bond: to *GeH (a dimer bond); the atom's end groups: (OCH₃); the atom's bonds to the solid: 3)", "what_changes": "the etchant", "here": "H₂O"}, {"series": "A molecule breaks one of a surface atom's bonds (the etchant: H₂O; the proton's relay: none; the surface: Ge(100)-(2×1), with one H on each dimer atom; the site: 1; the bond: to *GeH (a dimer bond); the atom's bonds to the solid: 3)", "what_changes": "the atom's end groups", "here": "(OCH₃)"}, {"series": "A molecule breaks one of a surface atom's bonds (the etchant: H₂O; the proton's relay: none; the atom's end groups: (OCH₃); the atom's bonds to the solid: 3; the kind of bond: one to the solid)", "what_changes": "the surface and its site", "here": "Ge(100)-(2×1), with one H on each dimer atom; site 1; (*Ge)₂(*GeH)Ge(OCH₃); bond to *GeH (a dimer bond)"}], "method": {"slab": "The slab was cut from the bulk crystal, with 7 atomic layers and an H-capped back. The lowest 2 layers and their H are held. For this record DFT relaxed all but the 32 held atoms of the slab's 84 (Ge₅₆CH₂₆O), in a periodic cell of 11.31 by 11.31 Å at 90° (1.28 nm²) that is 27.5 Å high. The cell's sides and the held atoms' places were set beforehand, with our DFT code, another plane-wave PAW code.", "dft": "Plane-wave PAW DFT in VASP 6.6.1, with a cutoff of 500 eV, a 2×2 mesh of k-points shifted from Γ by 0.5 and 0.5 of a step, Gaussian smearing of 0.01 eV and a dipole correction. Each gas is one molecule in a box, at the same cutoff. The PAW datasets are VASP's C_GW_new, Ge_GW, Ge_d, H_GW and O_GW_new, whose projectors are applied in real space on slabs. Of an element's two, the one with the d shell as valence is for its atoms in the bonds that the search named, those that leave, those bound to N, O or F before the step, and a gas's. Structures were converged on r²SCAN+rVV10's own forces, to 0.045 eV/Å unless a doubt says otherwise, by our optimiser, in which a learned potential only chooses the next point. Each energy is then a single point from a fresh start, with its total moment held at a whole number. Where a closed shell on a slab had orbitals that polarise easily, or a narrow gap, a start with opposed moments was tried too, and a triplet if that won, if the gap was narrow or, in r²SCAN+rVV10, if one atom had filled and empty levels close together. A molecule with a small gap was tried at other total moments. Other methods began from r²SCAN+rVV10's moments, and on a slab kept an open shell's total. The lowest state is given, and that search can miss a lower one. The values in HSE06-D3(BJ), rev-vdW-DF2 and RPBE are such single points on r²SCAN+rVV10's structures, and not those methods' own minima or saddles. RPBE has no dispersion term, so can put a state that dispersion binds, as it does a large adsorbed molecule, far too high. Short launches in RPBE start each run, seed its spins, and print the charges of r²SCAN+rVV10's orbitals, which they then hold still. Their energies and forces, of which VASP can warn, aren't used. HSE06's exact exchange is on VASP's coarser grid (PRECFOCK = Fast), which by an estimate puts about 1% of such cases off by 0.02 to 0.05 eV, or over 10% of a small value.", "search": "Paths were searched with the potential PET-MAD (PET-MAD-S 1.6, learned from r²SCAN without spin), with D3(BJ) added. From 1 choice of reacting atoms it relaxed 112 poses with the bonds half made, tried to climb from 16 of them to saddles, and drove the bonds from 10 other starts, and found 26 paths, repeats included. 4 of the lowest paths were then tried in DFT. The record gives one that runs downhill from the gas if there is one, and otherwise the lowest, preferring those without side reactions. Each saddle has a negative curvature in DFT, and was followed down on both sides. A lower path, or another reaction altogether, may exist. Any barrier between the gas and the path's start wasn't searched for in DFT. Beside those counts, a second search from 40 new starts, with another learned potential, offered DFT one further path. The lowest product was also sought by a second search, from new starts.", "clusters": "A value “on a cluster” is the slab's in HSE06-D3(BJ), plus the named method's less HSE06-D3(BJ)'s on H16Ge9O2, which is cut from each structure around the reacting atoms, with H on its 13 cut bonds. A gas is its own cluster. Those runs are PySCF's, all-electron and scalar-relativistic (X2C), with density fitting and no counterpoise correction. The functionals are in x2c-TZVPPall with added diffuse functions, and the VV10 and rVV10 terms are evaluated on densities that were converged without them. Whatever the cluster leaves out, such as most of a molecule's binding by dispersion, stays the hybrid's. As a test of the cut, the change from r²SCAN+rVV10 to HSE06-D3(BJ) in the barrier differs by 0.00 eV between cluster and slab, or 0% of that value. In six steps of deposition, ωB97M-V's values on a cluster lay a mean 0.07 eV (6%) from its values on the whole slab in our DFT code, mostly binding more, and 0.19 eV (25%) for one adsorption.", "zero_point_terms": "They are harmonic, from the vibrations of 11 atoms at and around the reacting bonds, with all the others held. DFT's are from central differences of 0.03 Å, which soften the turning of an X–H, so that a free H₂'s or HF's reads up to about 200i cm⁻¹. "}, "known_errors": ["Where 17 saddles from the same search were set against experiments, mostly for small molecules on silicon and metals, r²SCAN+rVV10's energy from the gas was off by 0.38 eV on average (70% of their mean size), and too low in 16. Against seven measured activation energies of eliminations from silanes, halodisilanes and germanes in the gas, r²SCAN+rVV10 with zero-point terms was off by 0.18 eV on average (8%), and missed our mark on the changes between like reactions (0.28 eV off, or about 100% of their mean size). On those molecules ωB97M-V (7%) and CCSD(T) (5%) met our marks. The highest step of one atom's removal didn't predict the measured activation energies of eight whole etches of Si and SiO₂, and missed our mark. Three of those, all by halogens or their atoms, had a stage for which no path to a stable product was found, and the other five were off by 0.8 eV on average (about 80%). These checks, and any counts of repeated searches, are from calculations in our DFT code, another code. The quickest 26 of 28 steps that were searched afresh in both codes had the same sort of outcome, though in one a search found only a part of the path. Their r²SCAN+rVV10 barriers and other energies differed by a mean 0.018 eV (under 2%), and by at most 0.05 eV but for two reaction energies (0.13 and 0.28 eV), whose searches probably found different products. The other 2 weren't compared.", "In a random 44 steps with a whole barrier, a harder search from another seed moved that by a mean 0.04 eV (3%), and lowered no highest saddle by over 0.05 eV, but in two it found only a barrier 0.3 or 0.5 eV (5 or 48%) higher. Of eight with a partial or stray path, it lowered one by 1.05 eV (75% of those barriers' mean). Of 11 with no barrier, it gave a saddle in one. ", "Energies are electronic ones, extrapolated to no smearing, with no zero-point, thermal or entropy terms and no spin–orbit coupling. They hold for this slab and coverage, and the slab's size wasn't varied for this case."], "reacting_bonds": {"mechanism_searched": "The reacting Ge atom gains OH, and the Ge atom from which it parts gains H.", "site_and_mechanism": "directly", "bonds_to_form": ["Ge49–O85", "Ge52–H86"], "bonds_to_break": ["O85–H86", "Ge49–Ge52"]}, "outcome": "One saddle was found on the path.", "values": [{"quantity": "barrier", "definition": "The energy of the saddle less that of the adsorbed complex. The path itself starts 0.08 eV above the latter, and no barrier between those two was calculated.", "eV": {"r²SCAN+rVV10": 1.28, "HSE06-D3(BJ)": 1.33, "rev-vdW-DF2": 1.15, "RPBE": 1.35, "ωB97M-V on a cluster": 1.38}, "agreement": "The slab's 3 methods with dispersion span 0.18 eV, or 14% of r²SCAN+rVV10's value.", "zero_point_term_to_add_eV": {"r²SCAN+rVV10": -0.03}}, {"quantity": "saddle's energy from the gas", "definition": "The energy of the saddle less that of the reactants apart. It's negative where the saddle lies below the gas's level.", "eV": {"r²SCAN+rVV10": 0.84, "HSE06-D3(BJ)": 0.95, "rev-vdW-DF2": 0.75, "RPBE": 1.28, "ωB97M-V on a cluster": 0.99}, "agreement": "The slab's 3 methods with dispersion agree on the sign, and span 0.20 eV, or 24% of r²SCAN+rVV10's value. RPBE, without dispersion, has the same sign as r²SCAN+rVV10.", "zero_point_term_to_add_eV": {"r²SCAN+rVV10": 0.04}}, {"quantity": "reverse barrier", "definition": "The energy of the saddle less that of the path's end.", "eV": {"r²SCAN+rVV10": 1.02, "HSE06-D3(BJ)": 1.02, "rev-vdW-DF2": 0.83, "RPBE": 0.85, "ωB97M-V on a cluster": 1.2}, "agreement": "The slab's 3 methods with dispersion span 0.19 eV, or 19% of r²SCAN+rVV10's value.", "zero_point_term_to_add_eV": {"r²SCAN+rVV10": 0.06}}, {"quantity": "adsorption energy", "definition": "The energy of the adsorbed complex less that of the reactants apart. It's negative where the gas binds, before it reacts. Only places near the reacting sites were searched.", "eV": {"r²SCAN+rVV10": -0.44, "HSE06-D3(BJ)": -0.38, "rev-vdW-DF2": -0.4, "RPBE": -0.07, "ωB97M-V on a cluster": -0.39}, "agreement": "The slab's 3 methods with dispersion agree on the sign, and span 0.06 eV, or 14% of r²SCAN+rVV10's value. RPBE, without dispersion, has the same sign as r²SCAN+rVV10.", "zero_point_term_to_add_eV": {"r²SCAN+rVV10": 0.07}}, {"quantity": "reaction energy"}], "rate_constants": {"about": "log₁₀ of rates in s⁻¹ over one saddle at one site, by harmonic transition-state theory. Each takes its method's energies, and r²SCAN+rVV10's quantum vibrations of the atoms that the zero-point terms cover, with those under 50 cm⁻¹ raised to that. The spread is that of the methods with dispersion. It isn't the whole error, since tunnelling, other paths, anharmonic motion and the other atoms' entropy are left out. None is given where a barrier is too low for the theory, or from a molecule that the method binds by under 3kT. They haven't been checked against measurements, and aren't rates of growth or etching.", "tables": [{"of": "From the gas over the saddle. It's for a free site and an ideal gas at 1 Torr, and holds while adsorbed molecules mostly desorb again. None is given where they would mostly fill the site.", "rates": [{"celsius": 25, "log10_per_second": {"r²SCAN+rVV10": -12.1, "HSE06-D3(BJ)": -13.9, "rev-vdW-DF2": -10.6, "RPBE": -19.4, "ωB97M-V on a cluster": -14.5}, "spread_in_decades": 3.9}, {"celsius": 250, "log10_per_second": {"r²SCAN+rVV10": -5.7, "HSE06-D3(BJ)": -6.7, "rev-vdW-DF2": -4.8, "RPBE": -9.9, "ωB97M-V on a cluster": -7.1}, "spread_in_decades": 2.3}, {"celsius": 600, "log10_per_second": {"r²SCAN+rVV10": -2.1, "HSE06-D3(BJ)": -2.7, "rev-vdW-DF2": -1.6, "RPBE": -4.6, "ωB97M-V on a cluster": -3.0}, "spread_in_decades": 1.4}]}, {"of": "From the adsorbed complex over the saddle. The molecule can desorb instead, so this doesn't rank gases by how readily they react.", "rates": [{"celsius": 25, "log10_per_second": {"r²SCAN+rVV10": -9.1, "HSE06-D3(BJ)": -9.9, "rev-vdW-DF2": -6.9, "RPBE": null, "ωB97M-V on a cluster": -10.7}, "spread_in_decades": 3.8}, {"celsius": 250, "log10_per_second": {"r²SCAN+rVV10": 0.0, "HSE06-D3(BJ)": -0.5, "rev-vdW-DF2": 1.2, "RPBE": null, "ωB97M-V on a cluster": -0.9}, "spread_in_decades": 2.1}, {"celsius": 600, "log10_per_second": {"r²SCAN+rVV10": 4.8, "HSE06-D3(BJ)": 4.5, "rev-vdW-DF2": 5.6, "RPBE": null, "ωB97M-V on a cluster": 4.3}, "spread_in_decades": 1.3}]}, {"of": "Backwards from the path's end over the saddle.", "rates": [{"celsius": 25, "log10_per_second": {"r²SCAN+rVV10": -5.5, "HSE06-D3(BJ)": -5.5, "rev-vdW-DF2": -2.3, "RPBE": -2.7, "ωB97M-V on a cluster": -8.5}, "spread_in_decades": 6.2}, {"celsius": 250, "log10_per_second": {"r²SCAN+rVV10": 2.4, "HSE06-D3(BJ)": 2.5, "rev-vdW-DF2": 4.3, "RPBE": 4.0, "ωB97M-V on a cluster": 0.7}, "spread_in_decades": 3.6}, {"celsius": 600, "log10_per_second": {"r²SCAN+rVV10": 6.6, "HSE06-D3(BJ)": 6.6, "rev-vdW-DF2": 7.7, "RPBE": 7.6, "ωB97M-V on a cluster": 5.6}, "spread_in_decades": 2.1}]}]}, "notes": ["A separate search over sites and conformers found no product of this equation alone that lies more than 0.05 eV below this path's."], "states": {"about": "All of these are r²SCAN+rVV10's, unless a key names another method. An atom's number is its place in the cell, and a bonded neighbour is any atom within about 1.3 times the sum of the covalent radii, which at a saddle can be a mere contact. Energies count from the surface before the step, with any arriving gas far away. An imaginary wavenumber is from DFT's curvature along a direction that the optimiser's model gave, so its size is roughly a lower limit. Stiff vibrations are the harmonic ones above 1300 cm⁻¹, of the atoms around the reacting bonds alone. A slab's gap and edges are those of the whole thin slab at its k-points, surface states and underside included, so they aren't the material's own. Those points omit Γ, so they can overstate even the slab's gap, and serve only to compare states. Where a molecule has no bound empty level, its LUMO is a state of its box. The dipole is the whole cell's, and is positive where its positive end is on top. Bader's charges are left out where their basins were doubtful, and on a slab with covalent bonds between like atoms, where their signs can mislead. Hirshfeld's are on another scale, and are usually several times smaller. ", "in_order": [{"state": "the surface before the step", "is": "a minimum", "lengths_Å": {"Ge49–Ge52": 2.49}, "stiff_vibrations_per_cm": [2064], "bonded_neighbours_Å": {"Ge49": "O80 1.80, Ge42 2.46, Ge41 2.46, Ge52 2.49", "Ge52": "H75 1.54, Ge45 2.45, Ge44 2.45, Ge49 2.49"}, "hirshfeld_charges_e": {"Ge49": 0.17, "Ge52": 0.06}, "gap_eV": {"r²SCAN+rVV10": 1.38, "HSE06-D3(BJ)": 1.74}, "band_edges_from_the_vacuum_eV": {"r²SCAN+rVV10": {"highest_filled": -5.0, "lowest_empty": -3.62}, "HSE06-D3(BJ)": {"highest_filled": -5.2, "lowest_empty": -3.45}}, "dipole_e_Å": -0.09}, {"state": "the arriving gas", "is": "a molecule of H₂O", "lengths_Å": {"O85–H86": 0.96}, "stiff_vibrations_per_cm": [1629, 3778, 3882], "bonded_neighbours_Å": {"O85": "H86 0.96, H87 0.96", "H86": "O85 0.96"}, "hirshfeld_charges_e": {"O85": -0.31, "H86": 0.15}, "homo_lumo_gap_eV": {"r²SCAN+rVV10": 7.19, "HSE06-D3(BJ)": 7.95}}, {"state": "the adsorbed complex", "is": "a minimum off the path, the lowest that was found with the gas whole, which may lie at another site", "energy_eV": -0.44, "lengths_Å": {"O85–H86": 0.96, "H87–O80": 1.81, "H87–Ge49": 2.79}, "stiff_vibrations_per_cm": [1641, 2057, 3482, 3826], "bonded_neighbours_Å": {"Ge49": "O80 1.83, Ge42 2.45, Ge41 2.46, Ge52 2.49", "O80": "C81 1.42, Ge49 1.83", "O85": "H86 0.96, H87 0.98", "H86": "O85 0.96", "H87": "O85 0.98"}, "hirshfeld_charges_e": {"Ge49": 0.17, "O80": -0.21, "O85": -0.29, "H86": 0.15, "H87": 0.1}, "gap_eV": {"r²SCAN+rVV10": 1.4, "HSE06-D3(BJ)": 1.76}, "dipole_e_Å": 0.03}, {"state": "the path's start", "is": "a minimum", "energy_eV": -0.36, "lengths_Å": {"Ge49–O85": 3.4, "Ge52–H86": 4.25, "O85–H86": 0.96, "Ge49–Ge52": 2.51}}, {"state": "the saddle", "is": "a saddle", "energy_eV": 0.84, "lengths_Å": {"Ge49–O85": 2.19, "Ge52–H86": 2.34, "O85–H86": 0.99, "Ge49–Ge52": 3.27}, "angles_deg": {"H86–O85–Ge49": 97, "Ge52–Ge49–O85": 68, "O85–H86–Ge52": 143, "Ge49–Ge52–H86": 50}, "stiff_vibrations_per_cm": [1512, 1945, 3219, 3706], "bonded_neighbours_Å": {"Ge49": "O80 1.82, O85 2.19, Ge41 2.44, Ge42 2.46", "Ge52": "H75 1.56, Ge45 2.44, Ge44 2.44", "O85": "H87 0.97, H86 0.99, Ge49 2.19", "H86": "O85 0.99"}, "hirshfeld_charges_e": {"Ge49": 0.27, "Ge52": -0.04, "O85": -0.18, "H86": 0.11}, "gap_eV": {"r²SCAN+rVV10": 1.37, "HSE06-D3(BJ)": 1.75}, "dipole_e_Å": 0.2}, {"state": "the path's end", "is": "a minimum", "energy_eV": -0.17, "lengths_Å": {"Ge49–O85": 1.8, "Ge52–H86": 1.52, "O85–H86": 2.55, "Ge49–Ge52": 4.38}, "stiff_vibrations_per_cm": [2054, 2142, 3765], "bonded_neighbours_Å": {"Ge49": "O85 1.80, O80 1.80, Ge42 2.43, Ge41 2.43", "Ge52": "H86 1.52, H75 1.54, Ge44 2.44, Ge45 2.44", "O85": "H87 0.97, Ge49 1.80", "H86": "Ge52 1.52"}, "hirshfeld_charges_e": {"Ge49": 0.3, "Ge52": 0.11, "O85": -0.3, "H86": -0.06}, "gap_eV": {"r²SCAN+rVV10": 1.47, "HSE06-D3(BJ)": 1.84}, "dipole_e_Å": 0.06}]}, "structures": {"about": "Positions in Å of the reacting groups and the atoms that hold them, with the vacuum along +z. The minima and saddles are r²SCAN+rVV10's. The slab is periodic in its plane, so two bonded atoms may be printed a cell apart.", "the path's start": "Ge41 4.30 4.14 14.02; Ge42 7.16 7.02 14.04; Ge44 6.99 1.49 14.06; Ge45 9.82 4.32 14.02; Ge49 6.19 5.10 15.22; Ge52 7.98 3.34 15.30; H75 8.37 3.02 16.75; O80 5.64 5.46 16.93; O85 5.72 2.81 17.69; H86 4.95 2.47 18.15; H87 5.57 3.77 17.59", "the saddle": "Ge41 4.25 4.13 13.98; Ge42 7.24 7.05 14.00; Ge44 7.06 1.52 14.06; Ge45 9.80 4.27 14.07; Ge49 5.73 5.58 15.27; Ge52 8.05 3.28 15.45; H75 8.86 2.47 16.51; O80 4.64 6.77 16.11; O85 5.93 4.77 17.29; H86 6.54 4.02 17.07; H87 5.07 4.40 17.55", "the path's end": "Ge41 4.23 4.18 14.01; Ge42 7.17 7.07 14.00; Ge44 7.02 1.46 14.04; Ge45 9.86 4.29 14.05; Ge49 5.63 5.70 15.29; Ge52 8.72 2.59 15.38; H75 9.80 1.50 15.52; O80 4.54 6.79 16.23; O85 6.64 4.88 16.54; H86 8.32 2.99 16.79; H87 6.09 4.38 17.15"}, "run_times": ["relaxations with the learned potential PET-MAD and D3(BJ) (84 atoms): 79 s on 8 vCPUs (AMD EPYC).", "search for the step's paths with the learned potential PET-MAD and D3(BJ) (87 atoms): 2,324 s on 16 vCPUs (AMD EPYC).", "starts for a second search with the learned potential PET-MAD and D3(BJ) (87 atoms): 254 s on 8 vCPUs (AMD EPYC).", "searches for saddles and their ends with a learned potential, and not DFT (87 atoms): 77 s on one shared H100.", "single points on a second search's paths with the learned potential PET-MAD and D3(BJ) (87 atoms): 58 s on 4 vCPUs (AMD EPYC).", "search for the lowest product with the learned potential PET-MAD and D3(BJ) (87 atoms): 374 s on 16 vCPUs (AMD EPYC).", "first guesses at the step's saddles with the learned potential PET-MAD and D3(BJ) (87 atoms): 268 s on 16 vCPUs (Intel Xeon).", "relaxations with a learned potential, and not DFT (87 atoms): 34 s on one shared H100.", "checks of the proposed structures with the learned potential PET-MAD and D3(BJ) (87 atoms): 14 s on 8 vCPUs (AMD EPYC).", "single points of a molecule or a capped cluster in HSE06-D3(BJ), ωB97M-V, r²SCAN+rVV10, in a triple-zeta basis, in PySCF (24 atoms): 343 s on 16 vCPUs (Intel Xeon).", "single points of a molecule or a capped cluster in HSE06-D3(BJ), ωB97M-V, r²SCAN+rVV10, in a triple-zeta basis, in PySCF (3 atoms): 12 s on 8 vCPUs (AMD EPYC).", "single points of a molecule or a capped cluster in HSE06-D3(BJ), ωB97M-V, r²SCAN+rVV10, in a triple-zeta basis, in PySCF, 3 runs (27 atoms): 300 to 406 s each on 32 vCPUs (AMD EPYC, Intel Xeon)."]}